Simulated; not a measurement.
{"formula": "C20H8N2S4", "space_group": "P2_1/c", "property": "electric field gradients and quadrupole couplings", "method": {"name": "r²SCAN+rVV10", "program": "dft", "known_error": "In our tests on 74 crystals, 83 quadrupole couplings of various elements lay typically 10% from the measured ones, and within 25% four times in five, though small ones can be far off."}, "notes": ["The gradients are for atoms at rest. Vzz is the tensor's principal value of largest size. A coupling is the size of eQVzz/h, for the isotope's tabulated quadrupole moment Q (Stone, IAEA, INDC(NDS)-0833, 2021). A site's number counts its element's sites in the structure's order.", "Our tests had no ²H, and no ¹⁴N in a molecule. Where water or a CH₃, NH₃ or NH₄ group turns, a measured coupling is an average, and can be far smaller.", "The remaining notes are on the crystal's structure and ground state.", "In a crystal of molecules, the gap in r²SCAN+rVV10 was typically 35 to 45% narrower than by G₀W₀ in our tests."], "values": {"sites": {"C1": {"Vzz_1e21_V_per_m2": 2.11, "asymmetry": 0.1}, "C2": {"Vzz_1e21_V_per_m2": 2.04, "asymmetry": 0.43}, "C3": {"Vzz_1e21_V_per_m2": 2.08, "asymmetry": 0.48}, "C4": {"Vzz_1e21_V_per_m2": 1.97, "asymmetry": 0.15}, "C5": {"Vzz_1e21_V_per_m2": -2.02, "asymmetry": 0.52}, "C6": {"Vzz_1e21_V_per_m2": 1.97, "asymmetry": 0.22}, "C7": {"Vzz_1e21_V_per_m2": -1.94, "asymmetry": 0.36}, "C8": {"Vzz_1e21_V_per_m2": 1.88, "asymmetry": 0.26}, "C9": {"Vzz_1e21_V_per_m2": -2.4, "asymmetry": 0.01}, "C10": {"Vzz_1e21_V_per_m2": -2.43, "asymmetry": 0.09}, "H1": {"Vzz_1e21_V_per_m2": 2.94, "asymmetry": 0.06, "isotope": "2H", "quadrupole_coupling_size_MHz": 0.203, "highest_NQR_line_MHz": 0.156}, "H2": {"Vzz_1e21_V_per_m2": 2.88, "asymmetry": 0.07, "isotope": "2H", "quadrupole_coupling_size_MHz": 0.199, "highest_NQR_line_MHz": 0.153}, "H3": {"Vzz_1e21_V_per_m2": 2.95, "asymmetry": 0.07, "isotope": "2H", "quadrupole_coupling_size_MHz": 0.204, "highest_NQR_line_MHz": 0.156}, "H4": {"Vzz_1e21_V_per_m2": 2.94, "asymmetry": 0.07, "isotope": "2H", "quadrupole_coupling_size_MHz": 0.203, "highest_NQR_line_MHz": 0.156}, "N": {"Vzz_1e21_V_per_m2": -9.04, "asymmetry": 0.22, "Vzz_axis": "at 59° to its shortest bond (to C)", "isotope": "14N", "quadrupole_coupling_size_MHz": 4.47, "highest_NQR_line_MHz": 3.59}, "S1": {"Vzz_1e21_V_per_m2": 16.6, "asymmetry": 0.58, "isotope": "33S", "quadrupole_coupling_size_MHz": 27.8, "highest_NQR_line_MHz": 14.6}, "S2": {"Vzz_1e21_V_per_m2": 16.7, "asymmetry": 0.54, "isotope": "33S", "quadrupole_coupling_size_MHz": 28.0, "highest_NQR_line_MHz": 14.7}}}, "structure": {"cell": {"a": 11.116, "b": 4.994, "c": 17.524, "beta": 126.92}, "sites": [["C", "4e", 0.0472, 0.0476, 0.3789], ["C", "4e", 0.0708, 0.6769, 0.4813], ["C", "4e", 0.0909, 0.1554, 0.0774], ["C", "4e", 0.1132, 0.5267, 0.1792], ["C", "4e", 0.1341, 0.6286, 0.9556], ["C", "4e", 0.1372, 0.2734, 0.8697], ["C", "4e", 0.1771, 0.1705, 0.6572], ["C", "4e", 0.2238, 0.6785, 0.2607], ["C", "4e", 0.2875, 0.1827, 0.4372], ["C", "4e", 0.3662, 0.5934, 0.2986], ["H", "4e", 0.0929, 0.1185, 0.8161], ["H", "4e", 0.1995, 0.6564, 0.7896], ["H", "4e", 0.3796, 0.2892, 0.4459], ["H", "4e", 0.4716, 0.674, 0.3592], ["N", "4e", 0.1587, 0.5213, 0.5576], ["S", "4e", 0.3236, 0.5744, 0.0138], ["S", "4e", 0.3701, 0.169, 0.7369]], "relaxed_in": "r²SCAN+rVV10", "starting_structure": "a measured one from the Crystallography Open Database"}, "ground_state": {"method": "r²SCAN+rVV10", "program": "dft", "energy_above_hull_meV_per_atom": 227, "magnetic_order": "none"}, "notes_on_the_results": {"notes": ["By Löwdin's projections, N's p orbital along the axis of Vzz holds 1.61 electrons, and the two across it 1.14 each on average. These counts move charge from anions to cations, so they compare only between sites with like neighbours, and to about 0.03 electron. In our tests such counts followed large changes of a gradient, but not always those of about 10%."]}, "run_times": {"this_property": ["r²SCAN+rVV10 single point with electric field gradients (68 atoms, 60 k-points): 39 s on 16 vCPUs (Intel Xeon).", "r²SCAN+rVV10 single point (68 atoms, 60 k-points): 75 s on 16 vCPUs (Intel Xeon).", "Together these used 30 vCPU-minutes."]}}